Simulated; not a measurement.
{"series": "Responses to fields and strains: AlN with 8 Y on cation sites, in a cell of 48 formula units, as a film", "what_changes": "the strain", "about": "These values are gathered from the members' own records, and the series may have further members that aren't given here. A pair of members is compared in the methods that have both. The methods disagree on it if two put it in opposite orders, each by more than any stated margin, and it's otherwise too close to tell if one is within that margin. Signs are counted likewise. A percentage is null where the mean size is within the margin. Agreement between methods doesn't show that they're right.", "quantities": [{"quantity": "the wurtzite phase's static permittivity along c", "methods_and_checks": ["DFT, for one domain at 0 K, from structures that the learned potential PET-MAD proposed. Each functional has its own relaxations. Against measurements, the static permittivity of stress-free cells in r²SCAN+rVV10 had errors of −35 to +15% (9 values) in AlN and its alloys."], "members": [{"member": "-3%", "r²SCAN+rVV10": 10.56, "r²SCAN": 10.61, "PBEsol": 11.19, "LDA": 10.95}, {"member": "-2%", "r²SCAN+rVV10": 10.79, "r²SCAN": 10.84, "PBEsol": 11.44, "LDA": 11.18}, {"member": "-1%", "r²SCAN+rVV10": 11.05, "r²SCAN": 11.11, "PBEsol": 11.76, "LDA": 11.48}, {"member": "0%", "r²SCAN+rVV10": 11.35, "r²SCAN": 11.4, "PBEsol": 12.12, "LDA": 11.83}, {"member": "1%", "r²SCAN+rVV10": 11.65, "r²SCAN": 11.69, "PBEsol": 12.5, "LDA": 12.2}, {"member": "2%", "r²SCAN+rVV10": 11.93, "r²SCAN": 11.97, "PBEsol": 12.89, "LDA": 12.56}, {"member": "3%", "r²SCAN+rVV10": 12.2, "r²SCAN": 12.22, "PBEsol": 13.27, "LDA": 12.93}], "agreement": {"margin": 0.05, "all methods": {"on_each_member's_sign": {"agree": 7, "disagree": 0}, "on_each_pair's_order": {"agree": 21, "disagree": 0}}, "r²SCAN against r²SCAN+rVV10": {"on_each_member's_sign": {"agree": 7, "disagree": 0}, "on_each_pair's_order": {"agree": 21, "disagree": 0}, "mean_difference": 0.0443, "mean_absolute_difference_as_percent_of_the_mean_size": 0.4, "mean_absolute_difference_in_changes_between_members_as_percent_of_their_mean_size": 1.9}, "PBEsol against r²SCAN+rVV10": {"on_each_member's_sign": {"agree": 7, "disagree": 0}, "on_each_pair's_order": {"agree": 21, "disagree": 0}, "mean_difference": 0.806, "mean_absolute_difference_as_percent_of_the_mean_size": 7.1, "mean_absolute_difference_in_changes_between_members_as_percent_of_their_mean_size": 26.7}, "LDA against r²SCAN+rVV10": {"on_each_member's_sign": {"agree": 7, "disagree": 0}, "on_each_pair's_order": {"agree": 21, "disagree": 0}, "mean_difference": 0.514, "mean_absolute_difference_as_percent_of_the_mean_size": 4.5, "mean_absolute_difference_in_changes_between_members_as_percent_of_their_mean_size": 20.8}}}, {"quantity": "the wurtzite phase's e33, in C/m²", "methods_and_checks": ["DFT, for one domain at 0 K, from structures that the learned potential PET-MAD proposed. Each functional has its own relaxations. Against measurements, the constants e of stress-free cells in r²SCAN+rVV10 had errors of −13 to +24% (14 values) in AlN and its alloys."], "members": [{"member": "-3%", "r²SCAN+rVV10": 1.16, "r²SCAN": 1.11, "PBEsol": 1.21, "LDA": 1.27}, {"member": "-2%", "r²SCAN+rVV10": 1.37, "r²SCAN": 1.33, "PBEsol": 1.44, "LDA": 1.51}, {"member": "-1%", "r²SCAN+rVV10": 1.59, "r²SCAN": 1.54, "PBEsol": 1.68, "LDA": 1.75}, {"member": "0%", "r²SCAN+rVV10": 1.79, "r²SCAN": 1.74, "PBEsol": 1.91, "LDA": 1.98}, {"member": "1%", "r²SCAN+rVV10": 1.97, "r²SCAN": 1.92, "PBEsol": 2.12, "LDA": 2.19}, {"member": "2%", "r²SCAN+rVV10": 2.15, "r²SCAN": 2.09, "PBEsol": 2.32, "LDA": 2.39}, {"member": "3%", "r²SCAN+rVV10": 2.33, "r²SCAN": 2.27, "PBEsol": 2.53, "LDA": 2.6}], "agreement": {"margin": 0.015, "all methods": {"on_each_member's_sign": {"agree": 7, "disagree": 0}, "on_each_pair's_order": {"agree": 21, "disagree": 0}}, "r²SCAN against r²SCAN+rVV10": {"on_each_member's_sign": {"agree": 7, "disagree": 0}, "on_each_pair's_order": {"agree": 21, "disagree": 0}, "mean_difference": -0.0514, "mean_absolute_difference_as_percent_of_the_mean_size": 2.9, "mean_absolute_difference_in_changes_between_members_as_percent_of_their_mean_size": 1.5}, "PBEsol against r²SCAN+rVV10": {"on_each_member's_sign": {"agree": 7, "disagree": 0}, "on_each_pair's_order": {"agree": 21, "disagree": 0}, "mean_difference": 0.121, "mean_absolute_difference_as_percent_of_the_mean_size": 6.9, "mean_absolute_difference_in_changes_between_members_as_percent_of_their_mean_size": 13.0}, "LDA against r²SCAN+rVV10": {"on_each_member's_sign": {"agree": 7, "disagree": 0}, "on_each_pair's_order": {"agree": 21, "disagree": 0}, "mean_difference": 0.19, "mean_absolute_difference_as_percent_of_the_mean_size": 10.8, "mean_absolute_difference_in_changes_between_members_as_percent_of_their_mean_size": 13.6}}}, {"quantity": "the wurtzite phase's d33 with its plane clamped, in pm/V", "methods_and_checks": ["DFT, for one domain at 0 K, from structures that the learned potential PET-MAD proposed. Each functional has its own relaxations. Against measurements, the constants d of stress-free cells in r²SCAN+rVV10 had errors of −22 to +28% (9 values) in AlN and its alloys."], "members": [{"member": "-3%", "r²SCAN+rVV10": 3.28, "r²SCAN": 3.16, "PBEsol": 3.68, "LDA": 3.7}, {"member": "-2%", "r²SCAN+rVV10": 4.15, "r²SCAN": 4.03, "PBEsol": 4.72, "LDA": 4.73}, {"member": "-1%", "r²SCAN+rVV10": 5.13, "r²SCAN": 4.98, "PBEsol": 5.9, "LDA": 5.89}, {"member": "0%", "r²SCAN+rVV10": 6.15, "r²SCAN": 5.98, "PBEsol": 7.18, "LDA": 7.13}, {"member": "1%", "r²SCAN+rVV10": 7.2, "r²SCAN": 7.02, "PBEsol": 8.54, "LDA": 8.43}, {"member": "2%", "r²SCAN+rVV10": 8.34, "r²SCAN": 8.13, "PBEsol": 10.03, "LDA": 9.85}, {"member": "3%", "r²SCAN+rVV10": 9.69, "r²SCAN": 9.44, "PBEsol": 11.85, "LDA": 11.61}], "agreement": {"margin": 0.05, "all methods": {"on_each_member's_sign": {"agree": 7, "disagree": 0}, "on_each_pair's_order": {"agree": 21, "disagree": 0}}, "r²SCAN against r²SCAN+rVV10": {"on_each_member's_sign": {"agree": 7, "disagree": 0}, "on_each_pair's_order": {"agree": 21, "disagree": 0}, "mean_difference": -0.171, "mean_absolute_difference_as_percent_of_the_mean_size": 2.7, "mean_absolute_difference_in_changes_between_members_as_percent_of_their_mean_size": 2.0}, "PBEsol against r²SCAN+rVV10": {"on_each_member's_sign": {"agree": 7, "disagree": 0}, "on_each_pair's_order": {"agree": 21, "disagree": 0}, "mean_difference": 1.14, "mean_absolute_difference_as_percent_of_the_mean_size": 18.1, "mean_absolute_difference_in_changes_between_members_as_percent_of_their_mean_size": 27.3}, "LDA against r²SCAN+rVV10": {"on_each_member's_sign": {"agree": 7, "disagree": 0}, "on_each_pair's_order": {"agree": 21, "disagree": 0}, "mean_difference": 1.06, "mean_absolute_difference_as_percent_of_the_mean_size": 16.8, "mean_absolute_difference_in_changes_between_members_as_percent_of_their_mean_size": 23.0}}}, {"quantity": "the wurtzite phase's thickness coupling kt², in %", "methods_and_checks": ["DFT, for one domain at 0 K, from structures that the learned potential PET-MAD proposed. Each functional has its own relaxations. Against measurements, the coupling of stress-free cells in r²SCAN+rVV10 had errors of −4 to +94% (7 values) in AlN and its alloys."], "members": [{"member": "-3%", "r²SCAN+rVV10": 3.9, "r²SCAN": 3.6, "PBEsol": 4.3, "LDA": 4.6}, {"member": "-2%", "r²SCAN+rVV10": 5.6, "r²SCAN": 5.3, "PBEsol": 6.3, "LDA": 6.7}, {"member": "-1%", "r²SCAN+rVV10": 7.7, "r²SCAN": 7.2, "PBEsol": 8.7, "LDA": 9.2}, {"member": "0%", "r²SCAN+rVV10": 9.9, "r²SCAN": 9.3, "PBEsol": 11.3, "LDA": 11.9}, {"member": "1%", "r²SCAN+rVV10": 12.1, "r²SCAN": 11.5, "PBEsol": 14.0, "LDA": 14.6}, {"member": "2%", "r²SCAN+rVV10": 14.5, "r²SCAN": 13.9, "PBEsol": 16.9, "LDA": 17.4}, {"member": "3%", "r²SCAN+rVV10": 17.3, "r²SCAN": 16.5, "PBEsol": 20.3, "LDA": 20.8}], "agreement": {"margin": 0.15, "all methods": {"on_each_member's_sign": {"agree": 7, "disagree": 0}, "on_each_pair's_order": {"agree": 21, "disagree": 0}}, "r²SCAN against r²SCAN+rVV10": {"on_each_member's_sign": {"agree": 7, "disagree": 0}, "on_each_pair's_order": {"agree": 21, "disagree": 0}, "mean_difference": -0.529, "mean_absolute_difference_as_percent_of_the_mean_size": 5.2, "mean_absolute_difference_in_changes_between_members_as_percent_of_their_mean_size": 3.5}, "PBEsol against r²SCAN+rVV10": {"on_each_member's_sign": {"agree": 7, "disagree": 0}, "on_each_pair's_order": {"agree": 21, "disagree": 0}, "mean_difference": 1.54, "mean_absolute_difference_as_percent_of_the_mean_size": 15.2, "mean_absolute_difference_in_changes_between_members_as_percent_of_their_mean_size": 19.4}, "LDA against r²SCAN+rVV10": {"on_each_member's_sign": {"agree": 7, "disagree": 0}, "on_each_pair's_order": {"agree": 21, "disagree": 0}, "mean_difference": 2.03, "mean_absolute_difference_as_percent_of_the_mean_size": 20.0, "mean_absolute_difference_in_changes_between_members_as_percent_of_their_mean_size": 20.8}}}, {"quantity": "the wurtzite phase's C33, in GPa", "methods_and_checks": ["DFT, for one domain at 0 K, from structures that the learned potential PET-MAD proposed. Each functional has its own relaxations. Against measurements, the stiffness of stress-free cells in r²SCAN+rVV10 had errors of −16 to +14% (19 values) in AlN and its alloys."], "members": [{"member": "-3%", "r²SCAN+rVV10": 352.0, "r²SCAN": 351.0, "PBEsol": 328.0, "LDA": 343.0}, {"member": "-2%", "r²SCAN+rVV10": 330.0, "r²SCAN": 329.0, "PBEsol": 305.0, "LDA": 319.0}, {"member": "-1%", "r²SCAN+rVV10": 309.0, "r²SCAN": 309.0, "PBEsol": 284.0, "LDA": 297.0}, {"member": "0%", "r²SCAN+rVV10": 291.0, "r²SCAN": 291.0, "PBEsol": 265.0, "LDA": 278.0}, {"member": "1%", "r²SCAN+rVV10": 274.0, "r²SCAN": 274.0, "PBEsol": 248.0, "LDA": 260.0}, {"member": "2%", "r²SCAN+rVV10": 258.0, "r²SCAN": 258.0, "PBEsol": 231.0, "LDA": 242.0}, {"member": "3%", "r²SCAN+rVV10": 240.0, "r²SCAN": 241.0, "PBEsol": 213.0, "LDA": 224.0}], "agreement": {"margin": 1.5, "all methods": {"on_each_member's_sign": {"agree": 7, "disagree": 0}, "on_each_pair's_order": {"agree": 21, "disagree": 0}}, "r²SCAN against r²SCAN+rVV10": {"on_each_member's_sign": {"agree": 7, "disagree": 0}, "on_each_pair's_order": {"agree": 21, "disagree": 0}, "mean_difference": -0.143, "mean_absolute_difference_as_percent_of_the_mean_size": 0.1, "mean_absolute_difference_in_changes_between_members_as_percent_of_their_mean_size": 1.6}, "PBEsol against r²SCAN+rVV10": {"on_each_member's_sign": {"agree": 7, "disagree": 0}, "on_each_pair's_order": {"agree": 21, "disagree": 0}, "mean_difference": -25.7, "mean_absolute_difference_as_percent_of_the_mean_size": 8.8, "mean_absolute_difference_in_changes_between_members_as_percent_of_their_mean_size": 2.7}, "LDA against r²SCAN+rVV10": {"on_each_member's_sign": {"agree": 7, "disagree": 0}, "on_each_pair's_order": {"agree": 21, "disagree": 0}, "mean_difference": -13.0, "mean_absolute_difference_as_percent_of_the_mean_size": 4.4, "mean_absolute_difference_in_changes_between_members_as_percent_of_their_mean_size": 6.4}}}]}